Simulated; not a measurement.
{"formula": "Cd2TeSe", "space_group": "P-4m2", "property": "second-order optical susceptibility", "method": {"name": "r²SCAN perturbation theory to third order, for the electrons at low frequency with the ions held, on the structure from r²SCAN+rVV10", "program": "The DFT code, with our own scripts for the figures over directions", "known_error": "In our tests on CdTe, ZnGeP₂, GaAs and ZnO, whose gaps in r²SCAN are under 1.5 eV, the largest entries were 1.2, 1.2, 1.35 and 3.2 times those measured with infrared light (ZnO's by Zu et al., arXiv:2304.14532), and a smaller entry was far rougher."}, "notes": ["The response has local fields but no excitons, and keeps r²SCAN's own gap, which is about 1.0 eV on its k-mesh, though a mesh can miss the band edges.", "d is half of χ⁽²⁾, in Voigt's notation with x, y and z along a, b and c. Symmetry, and Kleinman's at low frequency, gives the entries that aren't listed, and all change sign in the inverted crystal.", "A powder's d is Kurtz and Perry's root mean square over orientations, which ignores phase matching. The largest d is a size, without its sign.", "A direction in square brackets is a lattice vector's.", "The values leave out spin–orbit coupling.", "The remaining notes are on the crystal's structure and ground state.", "Without spin–orbit coupling, a narrow gap in r²SCAN+rVV10 of a compound of Sb, Te, Hg or Tl can be too wide as well as too narrow.", "With spin–orbit coupling a gap in r²SCAN+rVV10 is usually too narrow, so it needn't be nearer the real one than the gap without."], "structure": {"cell": {"a": 4.47, "c": 6.284}, "sites": [["Cd", "2g", 0, 0.5, 0.2679], ["Te", "1a", 0, 0, 0], ["Se", "1c", 0.5, 0.5, 0.5]], "relaxed_in": "r²SCAN+rVV10", "starting_structure": "a calculated one from the Materials Project"}, "values": {"powder_d_pm_per_V": 42.2, "largest_d_with_pump_and_harmonic_polarised_alike_pm_per_V": 57.7, "light_polarised_for_that_d": "along [201]", "d_pm_per_V": {"d31": 50.0}, "refractive_indices_for_light_polarised": {"across c": 2.667, "along c": 2.664}, "miller_ratio_pm_per_V": 0.185}, "ground_state": {"method": "r²SCAN+rVV10", "program": "dft", "energy_above_hull_meV_per_atom": 15, "magnetic_order": "none"}, "notes_on_the_results": {"notes": ["Miller's ratio is the powder's d over the cube of the mean linear susceptibility. The run bounds its own numerical error at 0.09 pm/V in an entry of d."]}, "run_times": {"this_property": ["r²SCAN DFPT Raman tensors and χ⁽²⁾ with their ground state (4 atoms, 100 k-points, 1,960-point k-mesh for the density and further k-points of its own for the field's response): 3.1 min on 16 vCPUs (AMD EPYC)."]}}